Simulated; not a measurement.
{"formula": "AgPtF6", "space_group": "P-1", "property": "electronic permittivity and Born charges", "method": {"name": "HSE06 perturbation theory, with the ions held, on the structure from r²SCAN, in its magnetic order", "program": "dft", "known_error": "In our tests of HSE06 on 15 magnetic insulators, beside four in which it gave no value or didn't finish, the electronic permittivity was typically 6% from the measured one, and no crystal's mean error was much over 10%, except in two compounds of Eu, whose values were 20 and 51% too high, but no tested crystal had a moment on a 4d or 5d metal."}, "notes": ["The indices and the reflectance, at normal incidence, hold well below the gap and above the vibrations, and the polarisability is by Clausius and Mossotti's relation. A single permittivity is a mean over directions, and the single index and the reflectance follow from the mean electronic permittivity. The principal indices are listed lowest first, and the birefringence is their spread.", "Tensors have x along a and y in the plane of a and b, and a Born tensor is that of the atom at its site's listed position, with a row for each direction of the field. An element's sites are numbered in the structure's order.", "The structure's stability wasn't tested in HSE06.", "The remaining notes are on the crystal's structure and ground state.", "The ground state's two gaps alone don't show whether spin–orbit coupling has inverted the bands.", "r²SCAN can choose the wrong magnetic order, or give one to a crystal that really has none."], "caution": "Some of these results are doubtful; see the notes after them.", "values": {"electronic_permittivity": 3.7, "refractive_index": 1.92, "principal_refractive_indices": [1.809, 1.915, 2.037], "birefringence": 0.228, "reflectance_below_the_gap": 0.1, "electronic_polarisability_Å3_per_formula_unit": 12.3, "electronic_permittivity_tensor": [[3.53, 0.21, 0.08], [0.21, 3.44, 0.08], [0.08, 0.08, 4.12]], "born_charges_e": [{"site": "Ag1", "mean": 2.78, "tensor": [[2.16, 0.5, 0.05], [-0.17, 3.02, 0.13], [0.32, -0.22, 3.17]]}, {"site": "Ag2", "mean": 2.78, "tensor": [[2.99, 0.54, 0.06], [-0.13, 2.14, -0.03], [-0.19, 0.38, 3.2]]}, {"site": "Pt", "mean": 3.15, "tensor": [[3.16, -0.78, 0.01], [0.78, 2.97, 0.05], [-0.03, -0.09, 3.31]]}, {"site": "F1", "mean": -0.99, "tensor": [[-1.34, -0.18, -0.81], [-0.39, -0.56, -0.46], [-0.83, -0.25, -1.07]]}, {"site": "F2", "mean": -0.98, "tensor": [[-0.97, 0.53, 0.71], [0.41, -0.85, -0.47], [0.73, -0.59, -1.11]]}, {"site": "F3", "mean": -0.96, "tensor": [[-0.55, -0.2, 0.14], [-0.41, -1.34, 0.81], [0.36, 0.7, -0.97]]}, {"site": "F4", "mean": -1.0, "tensor": [[-0.47, -0.28, 0.25], [-0.31, -1.38, 0.86], [0.3, 1.0, -1.16]]}, {"site": "F5", "mean": -0.97, "tensor": [[-0.9, 0.61, 0.62], [0.41, -0.99, -0.59], [0.44, -0.7, -1.0]]}, {"site": "F6", "mean": -1.03, "tensor": [[-1.49, -0.21, -0.97], [-0.34, -0.43, -0.24], [-1.05, -0.15, -1.18]]}]}, "structure": {"cell": {"a": 5.009, "b": 5.062, "c": 10.194, "alpha": 77.09, "beta": 77.55, "gamma": 60.73}, "sites": [["Ag", "1a", 0, 0, 0], ["Ag", "1h", 0.5, 0.5, 0.5], ["Pt", "2i", 0.2013, 0.2867, 0.2497], ["F", "2i", 0.0796, 0.6653, 0.8677], ["F", "2i", 0.1356, 0.4332, 0.634], ["F", "2i", 0.1516, 0.9529, 0.3623], ["F", "2i", 0.2659, 0.6228, 0.1367], ["F", "2i", 0.4669, 0.9833, 0.8657], ["F", "2i", 0.49, 0.2275, 0.3667]], "relaxed_in": "r²SCAN", "starting_structure": "a calculated one from the Materials Cloud three-dimensional crystals database, as copied in the data set Massive Atomic Diversity"}, "ground_state": {"method": "r²SCAN", "program": "dft", "energy_above_hull_meV_per_atom": 0, "magnetic_order": "ferromagnetic"}, "notes_on_the_results": {"notes": ["Where the gap without exact exchange is narrow or closed, as it is here, HSE06's electronic permittivity can be far off.", "Spin–orbit coupling may invert the bands, and these values, which leave it out, could then be far off.", "The remaining notes are on the crystal's structure and ground state.", "Without a U, the gap in r²SCAN of a compound with moments on an open d shell can be several times too narrow."]}, "run_times": {"this_property": ["HSE06 single point (16 atoms, 60 k-points, spin-polarised): 73 s on 16 vCPUs (AMD EPYC).", "HSE06 DFPT permittivity and Born charges with their ground state (16 atoms, 60 k-points, spin-polarised): 38 min on 32 vCPUs (AMD EPYC).", "Together these used 20 vCPU-hours."]}}